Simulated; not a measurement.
{"formula": "Pd4Se", "space_group": "P-42_1c", "property": "core-level shift in X-ray photoemission", "of": {"line": "Pd 3d", "reference": "palladium, in space group 225"}, "method": {"name": "r²SCAN without spin–orbit coupling, with a core electron lifted to the Fermi level on one atom in a supercell of 40 atoms, and the valence electrons relaxed (ΔSCF). Our own script subtracts the reference crystal's result", "program": "VASP 6.6.1", "known_error": "In our tests on 43 lines of metals it missed the measured shifts by 0.3 eV on average, and Pd's and Pt's in intermetallics were about 0.6 too high."}, "notes": ["A positive shift is a higher binding energy than the reference's. The initial-state part is from the level's depth in the ground state, and the screening part is positive where the hole is screened less well than in the reference. Satellites, vibrations and surfaces are left out.", "The level's depth is from the crystal's own cell, and the screening part from two runs of the supercell with the same settings, with the hole and without. There the hole's atom is a species of its own, and the others may have softer PAW files.", "The reference was calculated at its measured structure."], "values": {"binding_energy_from_the_fermi_level_eV": 335.56, "binding_energy_shift_eV": 0.48, "initial_state_part_eV": -0.05, "screening_part_eV": 0.53, "counted_from": "the Fermi level", "reference_counted_from": "the Fermi level"}, "structure": {"cell": {"a": 5.272, "c": 5.691}, "sites": [["Pd", "8e", 0.1296, 0.2681, 0.3441], ["Se", "2a", 0, 0, 0]], "relaxed_in": "r²SCAN", "starting_structure": "a calculated one from the Materials Project"}, "ground_state": {"method": "r²SCAN", "program": "our DFT code", "energy_above_hull_meV_per_atom": 0, "magnetic_order": "none"}, "run_times": {"this_property": ["VASP, r²SCAN ground state with its core levels, 2 runs: 15 s (1 atom, 24×24×24 k-mesh) and 2.1 min (10 atoms, 588 k-points) on 16 vCPUs (AMD EPYC).", "VASP, r²SCAN ΔSCF core-level binding energy from a ground state and a core-hole run, 2 runs: 4.9 min (27 atoms, 4×4×4 k-mesh) and 22 min (40 atoms, 45 k-points) on 16 vCPUs (AMD EPYC).", "Together these used 7.9 vCPU-hours.", "Its runs, timed or not, include those on its reference."]}}